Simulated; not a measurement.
{"formula": "Ca2SiO4", "space_group": "Pnma", "property": "Bader charges", "method": {"name": "r²SCAN, with Bader's analysis of the density", "program": "our DFT code", "known_error": "In our tests on over 100 crystals, our DFT code's and VASP's mean charges of an element differed by 0.01 e in the median, and by about 0.3 e at most, in perchlorates, where our DFT code's match a calculation with all the electrons."}, "notes": ["A Bader charge is not an oxidation state: in a salt it's usually smaller, and in an alloy it also counts how the atoms share the space.", "Our own script averages the atoms' charges, and gives any maximum of the density on a bond between two like atoms of a non-metal or metalloid to those atoms.", "The remaining notes are on the crystal's structure and ground state.", "A crystal with this formula and space group has been made, but this one began from another, predicted structure, and needn't have the same arrangement of atoms.", "The gap in r²SCAN is typically 20 to 30% too narrow, by our tests."], "caution": "The crystal's structure or ground state is in some doubt; see the notes after the results.", "values": {"mean_charges_e": {"Ca": 1.62, "Si": 3.3, "O": -1.63}, "mean_basin_volumes_Å3": {"Ca": 12.1, "Si": 2.8, "O": 16.0}}, "structure": {"cell": {"a": 9.698, "b": 7.015, "c": 5.345}, "sites": [["Ca", "4a", 0, 0, 0], ["Ca", "4c", 0.151, 0.25, 0.4904], ["Si", "4c", 0.3211, 0.25, 0.9917], ["O", "4c", 0.1527, 0.25, 0.9492], ["O", "4c", 0.3653, 0.25, 0.2892], ["O", "8d", 0.1181, 0.5609, 0.356]], "relaxed_in": "r²SCAN", "starting_structure": "a calculated one from the Materials Project"}, "ground_state": {"method": "r²SCAN", "program": "our DFT code", "energy_above_hull_meV_per_atom": 40, "magnetic_order": "none"}, "notes_on_the_results": {"notes": ["The remaining notes are on the crystal's structure and ground state.", "The crystal lies 40 meV per atom above another structure of this formula, a measured one (COD 9014595) in space group Pnma too but with its atoms arranged differently."]}, "run_times": {"this_property": ["Our DFT code, r²SCAN single point with Bader charges (28 atoms, 120 k-points): 15 s on 16 vCPUs (AMD EPYC)."]}}